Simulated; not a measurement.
{"formula": "Ba2AgSi", "space_group": "R3m", "property": "relaxed structure and formation energy", "method": {"name": "r²SCAN+rVV10", "program": "dft", "known_error": "On layered crystals in our tests, it missed measured formation enthalpies by 0.08 eV per atom and volumes by 1.9% on average. Its competing phases and elements may have used any of our builds. Put on one zero, their energies agreed within 0.13 meV per atom in nine of ten, but about one magnetic run in fifty ended in another state."}, "notes": ["A learned potential took the relaxation's first steps, and DFT finished it. No distortion of lower symmetry was looked for, except any that an order of spins or orbitals brings, so the crystal may be unstable against one.", "In our tests the cohesive energies of 22 transition metals missed by 0.4 eV per atom on average, and a compound carries its elements' errors in proportion.", "A label such as Ba1 counts that element's sites, in the structure's order.", "The formation energy is relative to bcc Ba, fcc Ag and diamond Si.", "Our list of phases has no other structure of this formula, so none was compared."], "caution": "Some of these results are doubtful; see the notes after them.", "structure": {"cell": {"a": 4.624, "c": 25.619}, "sites": [["Ba", "3a", 0, 0, 0], ["Ba", "3a", 0, 0, 0.1617], ["Ag", "3a", 0, 0, 0.4141], ["Si", "3a", 0, 0, 0.7481]], "relaxed_in": "r²SCAN+rVV10", "before_relaxation": {"source": "a guess, made by putting other elements into a known structure and scaling its cell", "space_group": "R3m", "cell": {"a": 4.495, "c": 27.083}, "sites": [["Ba", "3a", 0, 0, 0], ["Ba", "3a", 0, 0, 0.166], ["Ag", "3a", 0, 0, 0.4164], ["Si", "3a", 0, 0, 0.7499]]}}, "values": {"formation_energy_eV_per_atom": -0.354, "energy_above_hull_meV_per_atom": 67, "cohesive_energy_eV_per_atom": 3.46, "band_gap_eV": 0.0, "states_at_fermi_level_per_eV_per_atom": 0.19, "unenhanced_sommerfeld_coefficient_mJ_per_K2_per_mol_of_atoms": 0.45, "density_g_per_cm3": 4.31, "volume_Å3_per_atom": 39.52, "magnetic_order": "antiferromagnetic", "kind_of_order_is_decided_in_this_method": true, "net_moment_μB_per_formula_unit": 0.0, "dimensions_of_bonding": 2, "is_polar": true, "nearest_neighbours_Å": {"Ag–Si": 2.67, "Ba–Si": 3.37, "Ba–Ag": 3.38}, "neighbours": {"Ba1": "3 Ag at 3.38 Å and 3 Si at 3.39 Å", "Ba2": "3 Si at 3.37 Å and 3 Ag at 3.38 Å", "Ag": "3 Si at 2.67 Å and 6 Ba at 3.38 Å", "Si": "3 Ag at 2.67 Å and 6 Ba (3 at 3.37 and 3 at 3.39 Å)"}, "lowest_mixture_of_other_formulas": [{"formula": "Ba3Si2", "space_group": "P4_32_12", "share_of_atoms": 0.625, "formation_energy_eV_per_atom": -0.518, "structure_is_by_analogy": true}, {"formula": "BaAg2", "space_group": "Imma", "share_of_atoms": 0.375, "formation_energy_eV_per_atom": -0.259, "structure_is_from": "the Materials Project"}], "energy_above_that_mixture_meV_per_atom": 67}, "notes_on_the_results": {"notes": ["The hull is built from a list of measured and predicted phases of these elements, in the same method. Most of those were relaxed by a learned potential and then loosely by DFT, which in a few left the potential's cell as it was. Unlike the crystal, the competing phases and elements weren't searched for opposed orders of spins that no one atom holds, which could lower some of them.", "The states at the Fermi level are averaged over about 0.1 eV. Its bands overlap so little that this average may be what gives it most of them, so they and the Sommerfeld coefficient are only rough.", "The strongest bonds, judged by their lengths, form layers, and the shortest contact between those is Ba–Ba at 5.14 Å.", "Each spin is spread over several atoms or lies between them. The spin density's absolute value adds up to 0.67 μB per formula unit, and the moments within atomic spheres, without their signs, to 0.05. The state that counts as parallel spins has a net moment of 0.93 μB per formula unit. DFT often gives a metal weak moments that the real one lacks, so this one's may not be real.", "In its magnetic order, a distortion strains the crystal by up to 0.4% and shifts atoms by up to 0.02 Å, which is averaged out in the structure that is given.", "It has no gap, as the valence and conduction bands overlap, by at least 0.19 eV."]}, "run_times": {"relaxation_and_ground_state": ["The learned potential PET-MAD, first guess at the structure, which DFT may not use (4 atoms): 14 s on 4 vCPUs (AMD EPYC).", "r²SCAN+rVV10 single point, 7 runs: from 6 s (4 atoms, 256 k-points, light settings) to 22 s (8 atoms, 128 k-points, spin-polarised, light settings) on 4 vCPUs (AMD EPYC), summing to 90 s.", "r²SCAN+rVV10 single point, 2 runs (8 atoms, 128 k-points, spin-polarised, light settings): 25 to 29 s each on 16 vCPUs (AMD EPYC).", "r²SCAN+rVV10 relaxation, 3 runs (4 atoms): from 18 s (1,350 k-points, 5 steps) to 40 s (1,728 k-points, spin-polarised, 5 steps) on 16 vCPUs (AMD EPYC), summing to 80 s.", "r²SCAN+rVV10 relaxation (4 atoms, 256 k-points, 7 steps): 22 s on 4 vCPUs (AMD EPYC).", "r²SCAN+rVV10 single point, 11 runs (spin-polarised, light settings): from 13 s (4 atoms, 108 k-points) to 83 s (8 atoms, 54 k-points) on 4 vCPUs (Intel Xeon), summing to 6.4 min.", "r²SCAN+rVV10 single point, 4 runs (8 atoms, spin-polarised): from 2.0 min to 5.8 min (both of those: 864 k-points) on 16 vCPUs (Intel Xeon), summing to 14 min.", "r²SCAN+rVV10 relaxation, 2 runs (8 atoms, spin-polarised): 44 s (128 k-points, 5 steps) and 6.8 min (968 k-points, 7 steps) on 16 vCPUs (Intel Xeon).", "r²SCAN+rVV10 single point with band energies, 2 runs (8 atoms, 968 k-points, spin-polarised): 1.9 min (bands at 225 k-points) and 2.1 min (bands at 20 k-points) on 16 vCPUs (Intel Xeon).", "Together these used 8.0 vCPU-hours."]}}